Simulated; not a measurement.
{"formula": "FeCu4", "space_group": "R-3m", "property": "magnetic ground state among collinear orders", "method": {"name": "r²SCAN", "program": "dft", "known_error": "On metals of V to Ni other than oxides and halides in our tests, it told rightly whether a magnet has a net moment or is an antiferromagnet in 82 of 96, made strong magnets' net moments 14% too large on average, and gave moments to 13 of 22 that have no magnetic order. Its competing phases and elements may have used any of our builds. Put on one zero, their energies agreed within 0.13 meV per atom in nine of ten, but about one magnetic run in fifty ended in another state."}, "notes": ["The moments are spins alone, and a site's is that within a sphere whose radius is about 0.4 of its atom's shortest bond.", "r²SCAN puts the magnetic metals Cr, Fe and Co too low in energy beside many of their compounds, so one that has been made can seem unstable, most of all where that element is among its competing phases.", "Plain r²SCAN's moments in the antiferromagnetic metals that we tested were about right where the measured ones are large, but 1 to 2 μB too high where those are about 2 μB or less. Plain r²SCAN also gives moments, small or large, to many metals that have no magnetic order."], "caution": "Some of these results are doubtful; see the notes after them.", "structure": {"cell": {"a": 2.533, "c": 31.297}, "sites": [["Fe", "3a", 0, 0, 0], ["Cu", "6c", 0, 0, 0.1996], ["Cu", "6c", 0, 0, 0.401]], "relaxed_in": "r²SCAN", "starting_structure": "a calculated one from the Materials Project"}, "values": {"magnetic_order": "antiferromagnetic", "kind_of_order_is_decided_in_this_method": false, "net_moment_μB_per_formula_unit": 0.0, "site_moments_μB": {"Fe": [2.92, -2.92]}, "list_of_orders": [{"order": "parallel spins", "energy_meV_per_magnetic_atom": 0}, {"order": "the ground state's order (spins opposed in none of the Fe–Fe pairs at 2.53 Å, none at 4.38 Å and all at 10.57 Å)", "energy_meV_per_magnetic_atom": 0.7}, {"order": "spins opposed in 1/3 of the Fe–Fe pairs at 2.53 Å, 2/3 at 4.38 Å and 5/6 at 10.57 Å", "energy_meV_per_magnetic_atom": 74}, {"order": "spins opposed in 1/3 of the Fe–Fe pairs at 2.53 Å, 2/3 at 4.38 Å and 1/6 at 10.57 Å", "energy_meV_per_magnetic_atom": 78}]}, "measured": ["Measured on Fe0.2Cu0.8 (alloy, fcc, Fm-3m): saturation moment per atom 0.61 μB (nanostructure, per Fe atom, extrapolated to 0 K, nanocrystalline metastable alloy, magnetization)."], "ground_state": {"method": "r²SCAN", "program": "dft", "energy_above_hull_meV_per_atom": 70}, "notes_on_the_results": {"notes": ["By their coarse meshes of k-points, the list's energies can be several meV off.", "The magnetic order is undecided, since the lowest states are too close to rank with confidence. One of them has a net moment of 2.8 μB per formula unit, and the values are for another. Spins are parallel out to 10.13 Å, and opposed in all of the Fe–Fe pairs at 10.53 Å and in all at 10.83 Å. The spins form alternating (001) layers, 10.4 Å apart.", "This is the lowest state found from eight collinear starts. The list's distances and energies, per Fe, are from rougher runs with fewer k-points, on the structure relaxed from parallel spins. With the two compared states relaxed and with the full k-points, this state lies 3.3 meV per Fe below parallel spins. The list leaves out further states, from +200 up."]}}